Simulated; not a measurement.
{"formula": "Y4GaSe3", "space_group": "Pm-3m", "property": "plasma frequency and Fermi velocity", "method": {"name": "r²SCAN", "program": "The DFT code and BoltzTraP2 26.3.1", "known_error": "In our tests on 28 metals, its plasma frequencies missed the measured ones by 13% in the median and were mostly too high, most of all in the magnets Fe and FeSn, at 1.7 and 2.6 times the measured."}, "notes": ["BoltzTraP2 interpolated the bands from 280 irreducible k-points. The sums over the Fermi surface are at 300 K, without spin–orbit coupling. The plasma frequency is Drude's, unscreened. All electrons are taken to have one mean free path λ, which isn't calculated. Correlations that make electrons heavier are left out."], "values": {"plasma_frequency_eV": 3.29, "rms_fermi_velocity_1e5_m_per_s": 5.77, "resistivity_times_mean_free_path_1e-16_ohm_m2": 29.9}, "structure": {"cell": {"a": 5.798}, "sites": [["Y", "1a", 0, 0, 0], ["Y", "3c", 0, 0.5, 0.5], ["Ga", "1b", 0.5, 0.5, 0.5], ["Se", "3d", 0.5, 0, 0]], "relaxed_in": "r²SCAN", "starting_structure": "a calculated one from the Alexandria database"}, "ground_state": {"method": "r²SCAN", "program": "dft", "energy_above_hull_meV_per_atom": 4, "magnetic_order": "none"}, "notes_on_the_results": {"notes": ["On their own k-mesh, these sums have 0.30 states per eV and atom at the Fermi level."]}, "run_times": {"this_property": ["r²SCAN single point with band energies, 3 runs (8 atoms, 256 k-points): from 10 s (bands at 28 k-points) to 17 s (bands at 110 k-points) on 4 vCPUs (AMD EPYC), summing to 39 s.", "r²SCAN single point with band energies, 4 runs (8 atoms, 256 k-points): from 13 s (bands at 280 k-points) to 16 s (bands at 320 k-points) on 16 vCPUs (AMD EPYC), summing to 57 s.", "BoltzTraP2, band interpolation and Boltzmann transport, 4 runs (8 atoms): from 6 s (4 bands, 28 irreducible k-points) to 9 s (5 bands, 280 irreducible k-points) on 4 vCPUs (AMD EPYC), summing to 28 s.", "Together these used 20 vCPU-minutes."]}}